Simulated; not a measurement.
{"formula": "Cs4RbTlBi2", "space_group": "P-6m2", "property": "relaxed structure and formation energy", "method": {"name": "r²SCAN+rVV10", "program": "our DFT code"}, "notes": ["A learned potential took the relaxation's first steps, and DFT finished it. No distortion of lower symmetry was looked for, except any that an order of spins or orbitals brings, so the crystal may be unstable against one.", "The values with spin–orbit coupling rest on a further run, with no atom moved. All the others leave it out. In our tests on six compounds, our DFT code and VASP differed by 0.01 eV per atom on average in the coupling's effect on the formation energy.", "The hull is built from a list of measured and predicted phases of these elements, in the same method. Most of those were relaxed by a learned potential and then loosely by DFT, which in a few left the potential's cell as it was.", "Without spin–orbit coupling, which lowers free atoms of Tl, Pb, Bi and Po, the cohesive energy is too high.", "A label such as Cs1 counts that element's sites, in the structure's order.", "The formation energy is relative to bcc Cs, bcc Rb, hcp Tl and rhombohedral Bi.", "Our list of phases has no other structure of this formula, so none was compared."], "values": {"formation_energy_eV_per_atom": -0.411, "energy_above_hull_meV_per_atom": 84, "cohesive_energy_eV_per_atom": 1.83, "band_gap_eV": 0.0, "states_at_fermi_level_per_eV_per_atom": null, "unenhanced_sommerfeld_coefficient_mJ_per_K2_per_mol_of_atoms": null, "density_g_per_cm3": 5.11, "volume_Å3_per_atom": 50.3, "magnetic_order": "none", "formation_energy_with_spin_orbit_eV_per_atom": -0.432, "band_gap_with_spin_orbit_eV": 0.0, "states_at_fermi_level_with_spin_orbit_per_eV_per_atom": null, "dimensions_of_bonding": 3, "is_polar": false, "nearest_neighbours_Å": {"Rb–Bi": 3.59, "Tl–Bi": 3.59, "Cs–Cs": 3.94}, "neighbours": {"Cs1": "4 Cs (1 at 3.94 and 3 at 4.13 Å), 4 Bi (1 at 4.05 and 3 at 4.09 Å) and 3 Tl at 4.09 Å", "Cs2": "4 Cs (1 at 4.00 and 3 at 4.13 Å), 4 Bi (1 at 4.02 and 3 at 4.10 Å) and 3 Rb at 4.10 Å", "Rb": "3 Bi at 3.59 Å and 6 Cs at 4.10 Å", "Tl": "3 Bi at 3.59 Å and 6 Cs at 4.09 Å", "Bi1": "3 Rb at 3.59 Å and 8 Cs (2 at 4.05 and 6 at 4.10 Å)", "Bi2": "3 Tl at 3.59 Å and 8 Cs (2 at 4.02 and 6 at 4.09 Å)"}, "lowest_mixture_of_other_formulas": [{"formula": "Cs2TlBi", "space_group": "Pbcm", "share_of_atoms": 0.5, "formation_energy_eV_per_atom": -0.457, "structure_is_by_analogy": true}, {"formula": "Cs3Bi", "space_group": "Fm-3m", "share_of_atoms": 0.25, "formation_energy_eV_per_atom": -0.538, "structure_is_from": "the Materials Project"}, {"formula": "CsRb2Bi", "space_group": "Fm-3m", "share_of_atoms": 0.25, "formation_energy_eV_per_atom": -0.526, "structure_is_from": "the Materials Project"}], "energy_above_that_mixture_meV_per_atom": 84}, "structure": {"cell": {"a": 6.211, "c": 12.044}, "sites": [["Cs", "2g", 0, 0, 0.3364], ["Cs", "2h", "1/3", "2/3", 0.1659], ["Rb", "1e", "2/3", "1/3", 0], ["Tl", "1f", "2/3", "1/3", 0.5], ["Bi", "1a", 0, 0, 0], ["Bi", "1d", "1/3", "2/3", 0.5]], "relaxed_in": "r²SCAN+rVV10", "before_relaxation": {"source": "a calculated one from the Open Quantum Materials Database", "space_group": "P-6m2", "cell": {"a": 6.31, "c": 12.278}, "sites": [["Cs", "2g", 0, 0, 0.3367], ["Cs", "2h", "1/3", "2/3", 0.165], ["Rb", "1e", "2/3", "1/3", 0], ["Tl", "1f", "2/3", "1/3", 0.5], ["Bi", "1a", 0, 0, 0], ["Bi", "1d", "1/3", "2/3", 0.5]]}}, "notes_on_the_results": {"notes": ["No lower state came from starting with parallel or opposed spins. The relaxation ended with a net 0.15 μB in its cell of 8 atoms, which counts as only a trace, so the final run had no spin.", "With spin–orbit coupling any gap is at most 0.01 eV.", "No value is given for the states at the Fermi level or the Sommerfeld coefficient, since the states vary too steeply with energy there for an average to describe them."], "on_the_method": {"known_error": "On compounds with a large volume per atom in our tests, it missed measured formation enthalpies by 0.06 eV per atom and volumes by 1.7% on average. Its competing phases and elements may have used any of our builds. Put on one zero, their energies agreed within 0.13 meV per atom in nine of ten, but about one magnetic run in fifty ended in another state."}}, "run_times": {"relaxation_and_ground_state": ["The learned potential PET-MAD, first guess at the structure, which DFT may not use (8 atoms): 15 s on 4 vCPUs (AMD EPYC).", "Our DFT code, r²SCAN+rVV10 single point, 5 runs (8 atoms): from 5 s (108 k-points, light settings) to 10 s (32 k-points, spin-polarised) on 4 vCPUs (AMD EPYC), summing to 38 s.", "Our DFT code, r²SCAN+rVV10 single point, 3 runs (16 atoms, spin-polarised, light settings): from 13 s (72 k-points) to 37 s (54 k-points) on 16 vCPUs, summing to 70 s.", "Our DFT code, r²SCAN+rVV10 relaxation, 3 runs (8 atoms): from 9 s (108 k-points, spin-polarised, 5 steps) to 10 s (256 k-points, 4 steps) on 16 vCPUs (AMD EPYC), summing to 29 s.", "Our DFT code, r²SCAN+rVV10 single point with band energies (8 atoms, 196 k-points, bands at 84 k-points): 17 s on 16 vCPUs (Intel Xeon).", "Our DFT code, r²SCAN+rVV10 single point with density of states (8 atoms, 75 k-points, 600-point k-mesh for the density of states): 19 s on 16 vCPUs (Intel Xeon).", "Our DFT code, r²SCAN+rVV10+SOC single point with density of states (8 atoms, 75 k-points, 600-point k-mesh for the density of states): 73 s on 16 vCPUs (Intel Xeon).", "Our DFT code, r²SCAN+rVV10+SOC single point with band energies (8 atoms, 75 k-points, bands at 10 k-points): 13 s on 16 vCPUs (Intel Xeon).", "Together these used 62 vCPU-minutes."]}}